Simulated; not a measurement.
{"formula": "NdMn2Si2", "space_group": "I4/mmm", "property": "plasma frequency and Fermi velocity", "method": {"name": "r²SCAN", "program": "Our DFT code and BoltzTraP2 26.3.1", "known_error": "In our tests on 28 metals, its plasma frequencies missed the measured ones by 13% in the median and were mostly too high, most of all in the magnets Fe and FeSn, at 1.7 and 2.6 times the measured."}, "notes": ["BoltzTraP2 interpolated the bands from 210 irreducible k-points. The sums over the Fermi surface are at 300 K, without spin–orbit coupling. The plasma frequency is Drude's, unscreened. All electrons are taken to have one mean free path λ, which isn't calculated. Correlations that make electrons heavier are left out.", "These are the figures of the magnetic order that is given, and can change much with that order.", "The remaining notes are on the crystal's structure and ground state.", "Nd is calculated as trivalent, with its 4f electrons held in the core, so their moment and levels are left out. Its PAW file is pslibrary's, regenerated with an added f projector that was set by agreement with VASP.", "r²SCAN can give a metal moments that are too large, or that the real one lacks, and can choose the wrong order.", "r²SCAN's large moments on Mn made several metals' volumes over 5% too large in our tests."], "values": {"plasma_frequency_eV": 2.46, "rms_fermi_velocity_1e5_m_per_s": 2.57, "resistivity_times_mean_free_path_1e-16_ohm_m2": 21.4, "lowest_plasma_frequency_eV": 2.22, "highest_plasma_frequency_eV": 2.88, "resistivity_times_mean_free_path_along_best_axis_1e-16_ohm_m2": 16.1, "resistivity_times_mean_free_path_along_worst_axis_1e-16_ohm_m2": 25.6}, "structure": {"cell": {"a": 4.123, "c": 10.457}, "sites": [["Nd", "2a", 0, 0, 0], ["Mn", "4d", 0, 0.5, 0.25], ["Si", "4e", 0, 0, 0.3826]], "relaxed_in": "r²SCAN", "starting_structure": "a measured one from the Crystallography Open Database"}, "ground_state": {"method": "r²SCAN", "program": "our DFT code", "energy_above_hull_meV_per_atom": 0, "magnetic_order_without_4f_moments": "antiferromagnetic"}, "notes_on_the_results": {"notes": ["The plasma frequency is 2.22 eV in the ab plane and 2.88 along c, with a root mean square of 2.46.", "The resistivity times λ is 25.6 × 10⁻¹⁶ Ω m² in the ab plane and 16.1 along c, with a harmonic mean of 21.4."]}, "run_times": {"this_property": ["Our DFT code, r²SCAN single point with band energies, 3 runs (5 atoms, 1,568 k-points, spin-polarised): from 11 s (bands at 210 k-points) to 19 s (bands at 320 k-points) on 16 vCPUs (AMD EPYC), summing to 43 s.", "BoltzTraP2, band interpolation and Boltzmann transport, 2 runs (5 atoms, 6 bands): 3 s (89 irreducible k-points) and 3 s (210 irreducible k-points) on 4 vCPUs (Intel Xeon).", "Together these used 12 vCPU-minutes."]}}